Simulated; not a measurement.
{"formula": "LiNbO3", "space_group": "R3c", "property": "point defect", "of": {"defect": "Hf on Li's site"}, "method": {"name": "HSE06 supercell at one k-point, with the atoms relaxed from where r²SCAN left them after a search in PBEsol, and corrected for its size, with r²SCAN's changes of energy in a larger supercell of 190 atoms", "program": "VASP 6.6.1, with our DFT code for the band gap and the permittivities, and pydefect 0.10.1 for the correction", "known_error": "Twelve levels of V to Ni in five semiconductors, none an oxide or halide, lay 0.2 eV too near the valence band on average and up to 0.75; those tests had no larger supercell, no relaxation in the hybrid and no 4d or 5d guest. This method failed a later check on impurities of many sorts, though it would have passed without the cases in Ge. It missed 11 of 52 measured levels, and we allowed at most a fifth. With each missed one put at a band edge, it was off by 17% of the gap on average, and a guess of mid-gap by 24%. That leaves out 54 more, which it hadn't settled or hadn't been run for. Of the 33 in hosts other than Ge it missed 2, and was off by 9%, against that guess's 24%."}, "notes": ["Charges from +3 to +1 were calculated, in a supercell of 80 atoms whose images lie 10.3 Å apart. There, at one mean-value k-point, away from Γ, VASP relaxed twelve defect structures with PBEsol, and then, with r²SCAN, the best at each charge that the defect held. A relaxation stops, often at its first step in the second functional, once it is predicted to gain under 4 meV more in the first or 8 meV in the second, and that gain is counted. One that runs out of steps may have up to 50 meV left. The size correction (after Kumagai and Oba) uses a static permittivity of 24 to 39 by axis.", "Where Hf has a partly filled d or f shell, its levels are less sure, since its starting structures and spins come from semilocal functionals, and a hybrid too can misplace such a shell.", "Each charge's spin was chosen at a k-point that splits degenerate levels, and in PBEsol unless another came close there, so a higher one may be the true one. Only the nearest neighbours are listed, so longer bonds may be left out.", "In such a compound of Nb, HSE06's gap may be too wide as well as too narrow, and the levels' depths err with it.", "Spin–orbit coupling is left out, though it is strong in the 5d shell of Hf, so any level or spin that involves that shell is less sure.", "The remaining notes are on the crystal's structure and ground state.", "In a wide-gap oxide of Ti, V, Nb, Ta, Mo or W, the gap in r²SCAN is typically 0 to 15% below the measured edge of absorption, by our tests."], "caution": "Some of these results are doubtful; see the notes after them.", "values": {"host_band_gap_eV": 5.12, "stable_charges": null, "transition_levels": [{"charges": "+3/+2", "above_valence_band_eV": 4.15, "below_conduction_band_eV": 0.97}, {"charges": "+2/+1", "above_valence_band_eV": null, "below_conduction_band_eV": null}, {"charges": "+1/0", "above_valence_band_eV": null, "below_conduction_band_eV": null}], "capture_of_a_carrier": {"charge_before": 2, "captures": "hole", "zero_phonon_line_eV": 4.15, "relaxation_energy_eV": 0.46, "mean_phonon_energy_meV": 80, "huang_rhys_factor": 5.8, "classical_barrier_to_nonradiative_capture_eV": 7.35, "emission_peak_if_radiative_eV": 3.69, "emission_width_at_300_K_eV": 0.47}}, "structure": {"cell": {"a": 5.137, "c": 13.885}, "sites": [["Li", "6a", 0, 0, 0], ["Nb", "6a", 0, 0, 0.2178], ["O", "18b", 0.0448, 0.3436, 0.2808]], "relaxed_in": "r²SCAN", "starting_structure": "a measured one from the Crystallography Open Database"}, "ground_state": {"method": "r²SCAN", "program": "our DFT code", "energy_above_hull_meV_per_atom": 0, "magnetic_order": "none"}, "notes_on_the_results": {"notes": ["VASP then relaxed the perfect cell and three of the defect's structures in HSE06, on the same lattice. The perfect cell's atoms moved by up to 0.03 Å, which gained 0.18 eV, and the defect's structures were given the same moves beforehand. The valence-band top is the perfect cell's highest level, moved by r²SCAN's step from its k-point to the true top. The gap of 5.12 eV is HSE06's by our DFT code on r²SCAN's structure, plus the 0.09 eV by which relaxing widened it at the cell's k-point.", "With r²SCAN, VASP also relaxed the states that are stable or nearly so in a larger supercell, of 190 atoms whose images lie 13.7 Å apart, and corrected them likewise. That changed their energies by +0.08 eV at +3 and +0.06 eV at +2. HSE06 wasn't run in that cell, and its energies at those charges are given the same changes.", "As the Fermi level rises through the gap, the defect's charge seems to go from +3 to +2, then +1, then 0. (+3/+2) lies 4.15 eV above the valence-band top and 0.97 eV below the conduction-band bottom. (+2/+1) isn't settled: at a charge of +1, a further electron may well be held like the one before it, but this method can't show by how much. (+1/0) isn't settled: at a charge of +1, a further electron may well be held like the one before it, but this method can't show by how much. It isn't known whether the defect can turn negative.", "Counting from the valence-band top, the study from r²SCAN's energies, in HSE06's gap of 5.03 eV on r²SCAN's structure, has (+3/+2) at 4.22 eV; (+2/+1) not settled; (+1/0) not settled. That study's energy at a charge of +2 isn't plain r²SCAN's, whose self-interaction tends to spread a carrier. The trapped electron's energy is taken from its orbital, as calculated in the same structure without that carrier. Not all of that study's levels are settled.", "At a charge of +3, it has 6 O at 2.02 to 2.14 Å, where Li had 6 O at 2.07 to 2.25 Å. At a charge of +2, with one unpaired electron and 40% of the atoms' spin on one Nb, it has 6 O at 2.01 to 2.15 Å, where Li had 6 O at 2.07 to 2.25 Å.", "The defect's own relaxation in HSE06 gained 0.05 eV at +3 and 0.08 eV at +2. With self-interaction taken out, the study in r²SCAN traps an electron 0.81 eV from the conduction-band bottom, at a charge of +2. Methods can differ by half an eV or more on such a carrier, even on one structure.", "At a charge of +2 the defect can capture a hole from the valence-band top, which frees 4.15 eV. The atoms then move, by 1.5 amu^½ Å in mass-weighted distance, and give 0.46 eV to phonons, so the emission peaks at 3.69 eV. Of that relaxation, 0.21 eV is the correction for the cell's size, mostly for the ions' polarisation beyond it. The motion and its forces are only those within the cell. By the forces that set off that motion, the phonons' mean energy is 80 meV, and so the Huang–Rhys factor is 5.8. That makes the band 0.45 eV wide at half its height in the cold, and 0.47 eV at 300 K. The two states' parabolas cross 7.4 eV up, which is the classical barrier to capture without light. Any error in HSE06's gap passes into these energies. Stiff modes rule the phonons' mean energy, so the Huang–Rhys factor is a lower bound. This isn't the light of a transition within Hf's own d or f shells, which wasn't calculated. In our one test, HSE06 put the emission of C in GaN 0.6 eV too low.", "This defect has no settled list of stable charges in HSE06 or DD-RSH-CAM, so the functionals aren't compared on those, or on whether it has donor or acceptor levels. The one level that can be compared is (+3/+2): HSE06 and DD-RSH-CAM put it 81% and 77% of the way up their gaps, and differ by 4% of the gap. Levels that aren't settled in r²SCAN, HSE06 or DD-RSH-CAM are left out of this comparison, and the functionals may differ more on those. These results aren't independent: each hybrid starts from r²SCAN's structures and spins and tries no other charge, and r²SCAN takes HSE06's band edges.", "Across a series of dopants on Li's site in this crystal, r²SCAN, HSE06 and DD-RSH-CAM mostly agree on the trend of the levels that all three give as values. Among 10 dopants, 13 pairs of those levels have the same charges and lie at least 5% of the gap apart in some functional, and all three put 11 of these pairs in the same order. That leaves out any level that one of them doesn't settle, on which they may agree less. On whether a dopant can turn positive, negative, both or neither anywhere in the gap, they agree for 7 of the 7 whose stable charges all three give."]}, "run_times": {"this_property": ["Our DFT code, r²SCAN single point (10 atoms, 108 k-points): 6 s on 4 vCPUs (AMD EPYC).", "Our DFT code, HSE06 single point with band energies (10 atoms, 4×4×4 k-mesh, bands at 5 k-points): 23 s on 16 vCPUs (AMD EPYC).", "Our DFT code, r²SCAN single point with band energies (10 atoms, 6×6×6 k-mesh, bands at 4 k-points): 8 s on 4 vCPUs (AMD EPYC).", "Our DFT code, r²SCAN DFPT Γ-point phonons, permittivity and Born charges with their ground state (10 atoms, 108 k-points, further k-points of its own for the field's response): 26 s on 4 vCPUs (AMD EPYC 9R45).", "pydefect, finite-size charge corrections, 30 runs: 2 to 4 s each on 4 vCPUs, summing to 71 s.", "Its runs, timed or not, include those on the perfect crystal, and the semilocal search for the defect's structures."]}}